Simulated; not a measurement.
{"series": "on bare W(110): MF₆ dissociates at its bond to F", "what_changes": "the central atom M", "about": "These values are gathered from the members' own records, and the series may have further members that aren't given here. A pair of members is compared in the methods that have both. The methods disagree on it if two put it in opposite orders, each by more than any stated margin, and it's otherwise too close to tell if one is within that margin. Signs are counted likewise. A percentage is null where the mean size is within the margin. Agreement between methods doesn't show that they're right.", "quantities": [{"quantity": "the largest rise on the whole way from the reactants to the products, any desorption included, in eV", "methods_and_checks": ["Plane-wave PAW DFT on slabs in the DFT code, with no zero-point terms. A learned potential proposed the structures, r²SCAN+rVV10 converged them, and any other method is a single point on those. This sort of step missed our check against measurements. Against 10 barriers from the gas to the dissociation of H₂, CH₄ and NH₃ on elemental metals, derived from experiments, r²SCAN+rVV10 was off by 0.34 eV on average (55% of their mean size), and too low in 9. Of 24 differences over 0.3 eV between those cases, r²SCAN+rVV10 had the right sign in 24, and was off by 0.26 eV (35%) on average. Most of the references are for a rigid face, where ours relaxes. That of H₂ on Ru is on the way in from the gas, where ours is a later saddle. No precursor was checked. RPBE has no dispersion term, so can put a state that dispersion binds, as it does a large adsorbed molecule, far too high. The methods' agreement is therefore also counted without it."], "members": [{"member": "Mo", "note": "No saddle was found. Its own record lists a doubt. Its path starts with one bond already parted, for which no saddle was located.", "r²SCAN+rVV10": 0.0}, {"member": "W", "note": "Its own record lists a doubt.", "r²SCAN+rVV10": 0.09, "rev-vdW-DF2": 0.08, "RPBE": 0.14}]}, {"quantity": "the reaction energy, in eV", "methods_and_checks": ["Plane-wave PAW DFT on slabs in the DFT code, with no zero-point terms. A learned potential proposed the structures, r²SCAN+rVV10 converged them, and any other method is a single point on those. This sort of step missed our check against measurements. Against 10 barriers from the gas to the dissociation of H₂, CH₄ and NH₃ on elemental metals, derived from experiments, r²SCAN+rVV10 was off by 0.34 eV on average (55% of their mean size), and too low in 9. Of 24 differences over 0.3 eV between those cases, r²SCAN+rVV10 had the right sign in 24, and was off by 0.26 eV (35%) on average. Most of the references are for a rigid face, where ours relaxes. That of H₂ on Ru is on the way in from the gas, where ours is a later saddle. No precursor was checked. RPBE has no dispersion term, so can put a state that dispersion binds, as it does a large adsorbed molecule, far too high. The methods' agreement is therefore also counted without it."], "members": [{"member": "Mo", "note": "Its own record lists a doubt.", "r²SCAN+rVV10": -5.34, "rev-vdW-DF2": -4.47, "RPBE": -2.97}, {"member": "W", "note": "Its own record lists a doubt.", "r²SCAN+rVV10": -3.77, "rev-vdW-DF2": -3.1, "RPBE": -1.55}], "agreement": {"margin": 0.03, "all methods but RPBE": {"on_each_member's_sign": {"agree": 2, "disagree": 0}, "on_each_pair's_order": {"agree": 1, "disagree": 0}}, "all methods": {"on_each_member's_sign": {"agree": 2, "disagree": 0}, "on_each_pair's_order": {"agree": 1, "disagree": 0}}, "rev-vdW-DF2 against r²SCAN+rVV10": {"on_each_member's_sign": {"agree": 2, "disagree": 0}, "on_each_pair's_order": {"agree": 1, "disagree": 0}, "mean_difference": 0.77, "mean_absolute_difference_as_percent_of_the_mean_size": 16.9, "mean_absolute_difference_in_changes_between_members_as_percent_of_their_mean_size": 12.7}, "RPBE against r²SCAN+rVV10": {"on_each_member's_sign": {"agree": 2, "disagree": 0}, "on_each_pair's_order": {"agree": 1, "disagree": 0}, "mean_difference": 2.29, "mean_absolute_difference_as_percent_of_the_mean_size": 50.4, "mean_absolute_difference_in_changes_between_members_as_percent_of_their_mean_size": 9.6}}}]}